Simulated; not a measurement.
{"formula": "Ti3Au4Al2", "space_group": "P-3m1", "property": "optical response and colour of a metal", "method": {"name": "r²SCAN", "program": "dft", "known_error": "In our tests on 21 metals, its reflectance near 633 nm missed the measured one by 4 percentage points in the median, but by 19 to 28 in copper, TiN and AuAl₂, and in an earlier test by 38 in VN."}, "notes": ["The spectrum is that of independent particles, without local fields or spin–orbit coupling. The free electrons' damping isn't calculated, but taken as 0.1 eV. The transitions between bands are smeared by 0.1 eV, and their lifetimes, which would smooth peaks and dips, are left out.", "A reflectance is a flat surface's at normal incidence, and the colour is that of its mirror reflection in daylight. They and ε are means over polarisations. The film is free-standing and has that mean ε, and the sunlight is AM1.5G. The sphere is far smaller than the wavelength, and a value for a range is a mean over photon energy.", "r²SCAN puts the filled d bands of Au too high, so any transitions from them begin too low, in a true metal by some tenths of an eV. These are the figures of the magnetic order that is given, and can change much with that order. The plasma energy and colour can be far off if the moments are false.", "The lowest plasmon is taken as the first energy at which ε₁ rises through zero with an ε₂ under 2, or under 5 if that zero is sharp. The strongest peak of energy loss can lie far higher. Over 8 eV ε₁ often grazes zero, so the plasmon can be many eV wide, and another zero could have counted. Its energy hasn't been tested against measurement.", "The remaining notes are on the crystal's structure and ground state.", "r²SCAN can give a metal moments that are too large, or that the real one lacks, and can choose the wrong order."], "values": {"unscreened_plasma_energy_of_free_electrons_eV": 3.18, "least_unscreened_plasma_energy_over_polarisations_eV": 3.05, "polarisation_of_plasmon_and_onset": "none, as they are those of the mean ε", "lowest_plasmon_eV": 12.83, "interband_onset_eV": null, "reflectance_percent": {"450 nm": 48, "550 nm": 50, "633 nm": 53, "650 nm": 54}, "permittivity_at_633_nm": {"ε1": 1.3, "ε2": 21}, "interband_ε2": {"0.5 eV": 43, "0.75 eV": 36, "1 eV": 31, "1.25 eV": 31, "1.5 eV": 28, "2 eV": 20, "3 eV": 17, "5 eV": 9.9}, "colour_CIELAB": {"L*": 76, "a*": 3, "b*": 2, "C*": 3}, "sunlight_absorbed_by_an_opaque_piece_percent": 45, "daylight_through_a_10_nm_film_percent": 25, "width_of_hyperbolic_range_eV": 0.0, "absorption_of_a_small_sphere_in_water_um2_per_um3": {"400 to 700 nm": 14, "700 to 1350 nm": 4.7}, "mean_interband_ε2_from_800_to_2500_nm": 33}, "structure": {"cell": {"a": 4.523, "c": 8.435}, "sites": [["Ti", "1a", 0, 0, 0], ["Ti", "2d", "1/3", "2/3", 0.4309], ["Au", "2c", 0, 0, 0.3325], ["Au", "2d", "1/3", "2/3", 0.0963], ["Al", "2d", "1/3", "2/3", 0.7697]], "relaxed_in": "r²SCAN", "starting_structure": "a calculated one from the Alexandria database"}, "ground_state": {"method": "r²SCAN", "program": "dft", "energy_above_hull_meV_per_atom": 85, "magnetic_order": "ferromagnetic"}, "notes_on_the_results": {"notes": ["The free electrons' plasma energy is 3.18 eV (3.2 across c and 3.1 along c). The mean ε₁ first rises through zero at 0.65 eV, but with an ε₂ of 41 that is too damped to count as a plasmon. The lowest zero that is sharp, or has little loss, is the plasmon at 12.83 eV.", "The mean ε₂ of the transitions between bands is already over 1 at 0.3 eV, the lowest energy that is looked at, so no onset is given. A clear window, in which it stays under 1 just above the plasmon, is looked for only where the plasmon lies under 5 eV.", "At 633 nm, by axis, ε is 2.7 + 22i across c and −1.5 + 17i along c.", "The absorption of a small sphere of it in water has no strong, clear peak between 0.5 and 5 eV, but rises to 47 μm² per μm³ by 5 eV. The sphere's plasmon needs ε₁ near −3.5 and a small ε₂.", "From 1.38 eV to 2.08 eV, ε₁ is negative for one polarisation and positive for another, and that is the widest of several such stretches. But to count as hyperbolic it has to be larger in size than ε₂ in both, and no such range is 0.05 eV wide. Within that stretch it comes nearest at 1.56 eV, where ε is 4.9 + 27i across c and −3.9 + 27i along c."]}, "run_times": {"this_property": ["r²SCAN single point with independent-particle optics (9 atoms, 726 k-points, 121 bands, k·p interpolation between the k-points, spin-polarised): 84 s on 16 vCPUs (Intel Xeon)."]}}